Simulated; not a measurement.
{"series": "4 layers of BN, stacked as Ab Bc Ab Bc", "what_changes": "the density of added electrons", "about": "These values are gathered from the members' own records, and the series may have further members that aren't given here. A pair of members is compared in the methods that have both. The methods disagree on it if two put it in opposite orders, each by more than any stated margin, and it's otherwise too close to tell if one is within that margin. Signs are counted likewise. A percentage is null where the mean size is within the margin. Agreement between methods doesn't show that they're right.", "quantities": [{"quantity": "the potential's step in the stack, in mV", "methods_and_checks": ["Plane-wave PAW DFT in VASP, for free-standing layers with static nuclei, each in its method's own structure. Each layer's type of structure is assumed, and it may never have been made in that form. A stacking's letters are its planes' sites from the bottom, with capitals for the anions and a space between layers. A step is the electrostatic potential in the vacuum above less that below. With carriers, r²SCAN+rVV10's steps are 38% off those measured in bilayers over one gate, and mostly too high. The atoms are held."], "members": [{"member": "−3×10¹³ electrons/cm²", "r²SCAN+rVV10": 15.0, "rev-vdW-DF2": 18.3, "rev-vdW-DF2 with spin–orbit coupling": 18.3, "LDA": 22.8}, {"member": "−1×10¹³ electrons/cm²", "r²SCAN+rVV10": 42.5, "rev-vdW-DF2": 51.5, "rev-vdW-DF2 with spin–orbit coupling": 51.5, "LDA": 64.6}, {"member": "−0.3×10¹³ electrons/cm²", "r²SCAN+rVV10": 80.5, "rev-vdW-DF2": 94.8, "rev-vdW-DF2 with spin–orbit coupling": 94.8, "LDA": 112.4}, {"member": "0×10¹³ electrons/cm²", "r²SCAN+rVV10": 115.8, "rev-vdW-DF2": 133.6, "rev-vdW-DF2 with spin–orbit coupling": 133.6, "LDA": 151.6}], "agreement": {"margin": 0.5, "all methods": {"on_each_member's_sign": {"agree": 4, "disagree": 0}, "on_each_pair's_order": {"agree": 6, "disagree": 0}}, "rev-vdW-DF2 against r²SCAN+rVV10": {"on_each_member's_sign": {"agree": 4, "disagree": 0}, "on_each_pair's_order": {"agree": 6, "disagree": 0}, "mean_difference": 11.1, "mean_absolute_difference_as_percent_of_the_mean_size": 17.5, "mean_absolute_difference_in_changes_between_members_as_percent_of_their_mean_size": 14.3}, "rev-vdW-DF2 with spin–orbit coupling against r²SCAN+rVV10": {"on_each_member's_sign": {"agree": 4, "disagree": 0}, "on_each_pair's_order": {"agree": 6, "disagree": 0}, "mean_difference": 11.1, "mean_absolute_difference_as_percent_of_the_mean_size": 17.5, "mean_absolute_difference_in_changes_between_members_as_percent_of_their_mean_size": 14.3}, "LDA against r²SCAN+rVV10": {"on_each_member's_sign": {"agree": 4, "disagree": 0}, "on_each_pair's_order": {"agree": 6, "disagree": 0}, "mean_difference": 24.4, "mean_absolute_difference_as_percent_of_the_mean_size": 38.5, "mean_absolute_difference_in_changes_between_members_as_percent_of_their_mean_size": 27.6}}}]}